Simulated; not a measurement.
{"formula": "ZnGa2O4", "space_group": "Fd-3m", "property": "point defect", "of": {"defect": "interstitial Zn"}, "method": {"name": "r²SCAN supercell at one k-point, searched from several starting structures in PBEsol, relaxed in VASP, given its energies by single points in our DFT code, corrected for its size, and set against HSE06's band edges", "program": "VASP 6.6.1 for the supercells' structures, with our DFT code for their energies, our DFT code for the band edges and the permittivity, and pydefect 0.10.1 for the correction", "known_error": "This sort of defect wasn't checked systematically, but donors' levels deeper than 0.1 eV were 0.4 eV from measured ones on average, and anion vacancies' 0.6 eV; formation energies were 0.5 eV off for Schottky and Frenkel pairs, nearly all in halides, and a like calculation of neutral oxygen vacancies was 0.8 eV off. All those tests but the oxygen vacancies' had VASP's energies for the supercells, and not our DFT code's. The cells weren't relaxed again in our DFT code, which would usually change the energies only slightly."}, "notes": ["Charges from +2 to 0 were calculated, in a supercell of 84 atoms whose images lie 10.2 Å apart. There, at one mean-value k-point, away from Γ, VASP relaxed six defect structures with PBEsol, and then, with r²SCAN, the best at each charge that the defect held. A relaxation stops, often at its first step in the second functional, once it is predicted to gain under 4 meV more in the first or 8 meV in the second, and that gain is counted. One that runs out of steps may have up to 50 meV left. The size correction (after Kumagai and Oba) uses a static permittivity of 10.5.", "Only its likeliest places were calculated, so a lower one may have been missed. Only the nearest neighbours are listed, so longer bonds may be left out. HSE06 often makes so wide a gap too narrow, by a few tenths of an eV or, in the widest, by over 2 eV, so levels may lie further from one edge or both than is given, and one just inside the true gap may be missed. The edges' error also passes into the formation energies of charged states, and of those with a shallow or localised carrier.", "The remaining notes are on the crystal's structure and ground state.", "The gap in r²SCAN is typically 20 to 30% too narrow, by our tests."], "caution": "Some of these results are doubtful; see the notes after them.", "structure": {"origin_choice": 2, "cell": {"a": 8.328}, "sites": [["Zn", "8a", 0.125, 0.125, 0.125], ["Ga", "16d", 0.5, 0.5, 0.5], ["O", "32e", 0.2616, 0.2616, 0.2616]], "relaxed_in": "r²SCAN", "starting_structure": "a calculated one from the Materials Project"}, "values": {"host_band_gap_eV": 4.4, "stable_charges": [2, 1, 0], "further_charges_may_be_stable": true, "transition_levels": [{"charges": "+2/+1", "above_valence_band_eV": 4.27, "below_conduction_band_eV": 0.13, "kind": "shallow donor"}, {"charges": "+1/0", "above_valence_band_eV": 4.37, "below_conduction_band_eV": 0.03, "kind": "shallow donor"}], "formation_energy_with_fermi_level_at_valence_band_top_eV": {"+2": -3.19, "+1": 1.08, "0": 5.45}, "formation_energy_with_fermi_level_in_mid_gap_eV": 1.21, "growth_for_these_energies": {"favours_the_defect": "most", "chemical_potentials_from_elements_at_0_K_eV": {"Zn": 0.0}, "in_equilibrium_with": ["elemental Zn"]}, "opposite_growth": {"chemical_potentials_from_elements_at_0_K_eV": {"Zn": -2.55}, "in_equilibrium_with": ["O₂ gas at 1000 K and 1 bar", "solid Ga₂O₃ from the Materials Project"], "adds_to_formation_energy_eV": 2.55}}, "ground_state": {"method": "r²SCAN", "program": "our DFT code", "energy_above_hull_meV_per_atom": 0, "magnetic_order": "none"}, "notes_on_the_results": {"notes": ["Aligned by the mean electrostatic potential, HSE06's valence-band top lies 0.85 eV below r²SCAN's, and its conduction-band bottom 0.32 eV above r²SCAN's, whose gap is 3.23 eV with the supercell's settings. Unless it is said below, a deep level stays put while those edges move, so its depth changes by that edge's shift.", "The formation energies and levels are from single points in our DFT code with r²SCAN, at the same k-point, on the structures that VASP relaxed: the perfect cell's and the defect's at charges of +2, +1 and 0. The elements' energies are our DFT code's too, as the chemical potentials are. The structures, the spins, the orbitals that decide which states count and the band masses are VASP's. So are r²SCAN's own gap and band edges above.", "The level (+2/+1) is shallow: no deeper state of its electron was found by a search that began in PBEsol, and a hydrogen-like model with a calculated band mass of 0.27 free-electron masses binds it by roughly 0.13 eV. The level (+1/0) is shallow: no deeper state of its electron was found by a search that began in PBEsol, and a hydrogen-like model with a calculated band mass of 0.27 free-electron masses binds it by roughly 0.033 eV.", "At a charge of +2, it has 6 O at 2.02 to 2.21 Å and 2 Zn at 2.23 Å.", "No run was made at a negative charge, since the search stops where PBEsol shows no level of the defect's own for more electrons, so such a state isn't ruled out.", "O₂ is taken as no richer than at 1000 K and 1 bar, and all else is at 0 K. With the Fermi level less than 1.59 eV above the valence-band top its energy is below zero, so it would form until it had pushed the Fermi level back.", "The remaining notes are on the crystal's structure and ground state.", "Learned potentials relaxed some other structures of this formula and put them higher, and DFT didn't calculate them, so one may still be lower."]}, "run_times": {"this_property": ["Our DFT code, r²SCAN single point, 5 runs: from 5 s (14 atoms, 4×4×4 k-mesh) to 71 s (84 atoms, 1 k-point) on 4 vCPUs (Intel Xeon), summing to 3.1 min.", "Our DFT code, HSE06 single point with band energies (14 atoms, 4×4×4 k-mesh, bands at 1 k-point): 22 s on 16 vCPUs (AMD EPYC).", "Our DFT code, r²SCAN single point with band energies (14 atoms, 5×5×5 k-mesh, bands at 4 k-points): 6 s on 4 vCPUs (AMD EPYC).", "Our DFT code, r²SCAN DFPT Γ-point phonons, permittivity and Born charges with their ground state (14 atoms, 4×4×4 k-mesh, 4×4×4 k-mesh for the density and further k-points of its own for the field's response): 13 s on 16 vCPUs (AMD EPYC).", "pydefect, finite-size charge corrections, 7 runs: 1 to 2 s each on 4 vCPUs, summing to 13 s.", "Its runs, timed or not, include those on the perfect crystal, and any on an element, but not those behind its hull of competing phases."]}}